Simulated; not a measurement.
{"formula": "La3Ni2Ga7", "space_group": "R-3m", "property": "optical response and colour of a metal", "method": {"name": "r²SCAN", "program": "dft", "known_error": "In our tests on 21 metals, its reflectance near 633 nm missed the measured one by 4 percentage points in the median, but by 19 to 28 in copper, TiN and AuAl₂, and in an earlier test by 38 in VN."}, "notes": ["The spectrum is that of independent particles, without local fields or spin–orbit coupling. The free electrons' damping isn't calculated, but taken as 0.1 eV. The transitions between bands are smeared by 0.1 eV, and their lifetimes, which would smooth peaks and dips, are left out.", "A reflectance is a flat surface's at normal incidence, and the colour is that of its mirror reflection in daylight. They and ε are means over polarisations. The film is free-standing and has that mean ε, and the sunlight is AM1.5G. The sphere is far smaller than the wavelength, and a value for a range is a mean over photon energy.", "r²SCAN misplaces the f levels of La, so the transitions from or to them are unreliable.", "The lowest plasmon is taken as the first energy at which ε₁ rises through zero with an ε₂ under 2, or under 5 if that zero is sharp. The strongest peak of energy loss can lie far higher. Over 8 eV ε₁ often grazes zero, so the plasmon can be many eV wide, and another zero could have counted. Its energy hasn't been tested against measurement."], "values": {"unscreened_plasma_energy_of_free_electrons_eV": 4.16, "least_unscreened_plasma_energy_over_polarisations_eV": 3.89, "polarisation_of_plasmon_and_onset": "none, as they are those of the mean ε", "lowest_plasmon_eV": 13.47, "interband_onset_eV": null, "reflectance_percent": {"450 nm": 56, "550 nm": 60, "633 nm": 59, "650 nm": 59}, "permittivity_at_633_nm": {"ε1": 0.17, "ε2": 28}, "interband_ε2": {"0.5 eV": 60, "0.75 eV": 37, "1 eV": 31, "1.25 eV": 31, "1.5 eV": 31, "2 eV": 27, "3 eV": 15, "5 eV": 8.0}, "colour_CIELAB": {"L*": 82, "a*": -2, "b*": 4, "C*": 4}, "sunlight_absorbed_by_an_opaque_piece_percent": 40, "daylight_through_a_10_nm_film_percent": 18, "width_of_hyperbolic_range_eV": 0.0, "absorption_of_a_small_sphere_in_water_um2_per_um3": {"400 to 700 nm": 14, "700 to 1350 nm": 4.6}, "mean_interband_ε2_from_800_to_2500_nm": 35}, "structure": {"cell": {"a": 5.518, "c": 25.997}, "sites": [["La", "3a", 0, 0, 0], ["La", "6c", 0, 0, 0.1458], ["Ni", "6c", 0, 0, 0.3376], ["Ga", "3b", 0, 0, 0.5], ["Ga", "18h", 0.1617, 0.8383, 0.2594]], "relaxed_in": "r²SCAN", "starting_structure": "a calculated one from the Alexandria database"}, "ground_state": {"method": "r²SCAN", "program": "dft", "energy_above_hull_meV_per_atom": 113, "magnetic_order": "none"}, "notes_on_the_results": {"notes": ["The free electrons' plasma energy is 4.16 eV (4.3 across c and 3.9 along c). The mean ε₁ first rises through zero at 1.04 eV, but with an ε₂ of 32 that is too damped to count as a plasmon. The lowest zero that is sharp, or has little loss, is the plasmon at 13.47 eV.", "The mean ε₂ of the transitions between bands is already over 1 at 0.3 eV, the lowest energy that is looked at, so no onset is given. A clear window, in which it stays under 1 just above the plasmon, is looked for only where the plasmon lies under 5 eV.", "At 633 nm, by axis, ε is 2.7 + 29i across c and −4.9 + 26i along c. Depending on the polarisation, it reflects 58% across c and 61% along c, a contrast of 3 points.", "The absorption of a small sphere of it in water has no strong, clear peak between 0.5 and 5 eV, but rises to 67 μm² per μm³ by 5 eV. The sphere's plasmon needs ε₁ near −3.5 and a small ε₂.", "From 1.48 eV to 2.03 eV, ε₁ is negative for one polarisation and positive for another, and that is the widest of several such stretches. But to count as hyperbolic it has to be larger in size than ε₂ in both, and no such range is 0.05 eV wide. Within that stretch it comes nearest at 1.84 eV, where ε is 4.3 + 27i across c and −4.5 + 28i along c."]}, "run_times": {"this_property": ["r²SCAN single point with independent-particle optics (12 atoms, 256 k-points, 195 bands, k·p interpolation between the k-points): 2.9 min on 4 vCPUs (Intel Xeon)."]}}